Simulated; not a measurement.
{"formula": "Li2ZnGeO4", "space_group": "Pc", "property": "band gap under pressure", "method": {"name": "r²SCAN, from cells of slightly less and more volume with the shape and atoms relaxed, at 0 K", "program": "dft", "known_error": "In our tests of r²SCAN on nine mostly stiff crystals without moments, the gap's dE/d ln V was on average 1.0 eV from the measured one and its dE/dP 7 meV per GPa, though a soft crystal's error per GPa can be many times that."}, "notes": ["The remaining notes are on the crystal's structure and ground state.", "The gap in r²SCAN is typically 20 to 30% too narrow, by our tests."], "structure": {"cell": {"a": 5.028, "b": 5.421, "c": 8.069, "beta": 128.33}, "sites": [["Li", "2a", 0, 0.164, 0], ["Li", "2a", 0.2512, 0.3282, 0.7515], ["Zn", "2a", 0.7462, 0.3343, 0.2477], ["Ge", "2a", 0.4946, 0.1682, 0.5003], ["O", "2a", 0.1436, 0.1751, 0.4997], ["O", "2a", 0.3778, 0.3221, 0.2711], ["O", "2a", 0.6083, 0.1386, 0.0005], ["O", "2a", 0.8375, 0.3211, 0.7289]], "relaxed_in": "r²SCAN", "starting_structure": "a calculated one from the Materials Project"}, "values": {"gap_slope_with_pressure_meV_per_GPa": 25.7, "gap_slope_with_log_volume_eV": -2.32, "least_direct_gap_slope_with_log_volume_eV": -2.32, "hydrostatic_bulk_modulus_GPa": 90.5}, "ground_state": {"method": "r²SCAN", "program": "dft", "energy_above_hull_meV_per_atom": 0, "band_gap_eV": 3.85, "magnetic_order": "none"}, "notes_on_the_results": {"notes": ["With 2% less and more volume (steps of 0.02 in ln V), and the shape and atoms relaxed, the pressure changes by +1.89 and −1.73 GPa, which is a bulk modulus of 90.5 GPa. Each 1% of volume changes a by 0.34%, b by 0.26% and c by 0.37%, and the angles too.", "The r²SCAN gap changes by +47 meV when squeezed and by −46 meV when stretched, so dE/d ln V is −2.32 eV and dE/dP is 25.7 meV per GPa.", "The gap stays direct, so the least direct gap has nearly the same slope."]}, "run_times": {"this_property": ["r²SCAN relaxation in a fixed cell, 7 runs (16 atoms, 240 k-points): from 10 s (2 steps) to 47 s (5 steps) on 16 vCPUs, summing to 2.9 min.", "r²SCAN single point with band energies, 3 runs (16 atoms, 54 k-points, bands at 69 k-points): 7 to 11 s each on 16 vCPUs (Intel Xeon), summing to 28 s.", "Together these used 54 vCPU-minutes."]}}